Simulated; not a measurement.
{"formula": "RbAs2S4", "space_group": "P-1", "property": "refractive index and optical absorption", "method": {"name": "r²SCAN+rVV10 by independent particles, moved to HSE06's gap, without excitons, local fields, phonons or spin–orbit coupling", "program": "dft", "known_error": "In our tests on 54 crystals with direct gaps over 1.2 eV, it missed the refractive index measured below the gap by 3% on average, while Abbe numbers were about a quarter too high, and absorption near the edge was often only half the measured."}, "notes": ["Local fields, which are strong in a molecule or a molecular ion, would lower the index most along its bonds, and can halve the birefringence.", "The onsets share the error of HSE06's gap. In our tests on 150 semiconductors to which it gave 1 to 4 eV, HSE06 missed the measured gap by 0.3 eV on average, and was up to about 1 eV too narrow in ionic ones.", "Coordinates of k are in the reciprocal axes of the conventional cell.", "The remaining notes are on the crystal's structure and ground state.", "The gap in r²SCAN+rVV10 is typically 20 to 30% too narrow, by our tests."], "caution": "Some of these results are doubtful; see the notes after them.", "values": {"refractive_index_at_long_wavelengths": 2.66, "electronic_permittivity": 7.06, "refractive_index_at_589_nm": 2.94, "refractive_index_at_589_nm_by_polarisation": {"at 29° from b": 2.44, "at 42° from a": 3.09, "at 32° from c": 3.23}, "birefringence_at_long_wavelengths": 0.568, "birefringence_at_589_nm": 0.786, "abbe_number": null, "onset_of_direct_absorption_at_1_per_μm_eV": 2.79, "onset_above_band_gap_eV": 0.31, "onset_of_direct_absorption_at_10_per_μm_eV": 2.9, "direct_absorption_at_589_nm_per_μm": 0, "efficiency_of_an_ideal_solar_cell_0.5_μm_thick_by_direct_absorption_percent": 6.5}, "structure": {"cell": {"a": 6.223, "b": 6.363, "c": 9.134, "alpha": 88.96, "beta": 98.71, "gamma": 103.21}, "sites": [["Rb", "2i", 0.1536, 0.3123, 0.4235], ["As", "2i", 0.1747, 0.3504, 0.9432], ["As", "2i", 0.4113, 0.8929, 0.1872], ["S", "2i", 0.0705, 0.8105, 0.2644], ["S", "2i", 0.1551, 0.6925, 0.9055], ["S", "2i", 0.4248, 0.9148, 0.5855], ["S", "2i", 0.4723, 0.4124, 0.7684]], "relaxed_in": "r²SCAN+rVV10", "starting_structure": "a guess, made by putting other elements into another crystal's structure, and relaxing or resizing it with learned potentials"}, "ground_state": {"method": "r²SCAN+rVV10", "program": "dft", "energy_above_hull_meV_per_atom": 4, "magnetic_order": "none"}, "notes_on_the_results": {"notes": ["Every transition is moved up by 0.59 eV, which makes the least direct gap 2.76 eV, as in HSE06. The band gap in HSE06 is 2.47 eV, and without phonons nothing is absorbed between the two.", "The transition across r²SCAN+rVV10's least direct gap, at a point near k = (0.29, −0.51, 0.42), is weak: its Kane energy 2|p|²/m is 0.18 eV, as a mean over polarisations. The first transition at that point whose mean Kane energy is 1 eV or more lies 0.57 eV higher.", "Some polarisation reaches 1 per μm at 2.77 eV, and at 2.87 eV all of them do, a spread of 0.10 eV. The first polarisation lies at 39° from a and the last at 16° from b, 82° apart.", "Up to 10 eV, the mean ε₂, smoothed by 0.1 eV, has a peak of 11 at 3.8 eV.", "The mean index rises by 0.3111 from 656 to 486 nm, for an Abbe number of 6.2, which doesn't count, since with phonons the crystal would absorb some of that light across its indirect gap.", "Sunlight (AM1.5G) offers 6.6 mA/cm² above the band gap of 2.47 eV, of which a film 500 nm thick on a mirror, with no reflection at its front, absorbs 3.3 by direct transitions. With only the radiative loss of a perfect absorber with that gap, a film's efficiency would be 6.5%."]}, "run_times": {"this_property": ["HSE06 single point with band energies (14 atoms, 32 k-points, bands at 9 k-points): 18 s on 16 vCPUs (AMD EPYC).", "r²SCAN+rVV10 single point with independent-particle optics (14 atoms, 60 k-points, 127 bands, k·p interpolation between the k-points): 20 s on 16 vCPUs (AMD EPYC).", "r²SCAN+rVV10 single point with independent-particle optics (14 atoms, 60 k-points, 1 k-point for the optics, 25 empty bands): 16 s on 16 vCPUs (AMD EPYC).", "Together these used 14 vCPU-minutes."]}}